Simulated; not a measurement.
{"formula": "La2Pt6SiSb", "space_group": "Pmmn", "property": "Mössbauer parameters", "of": {"nucleus": "121Sb"}, "method": {"name": "r²SCAN", "program": "dft", "known_error": "In our tests its isomer shifts missed 16 measured ones by 0.5 mm/s on average, and its quadrupole couplings missed 83 measured ones of various elements, three of them Sb's, by 10% in the median."}, "notes": ["The parameters are for atoms at rest. Velocities are for the γ ray of 37.13 keV. The coupling is eQVzz, for the ground level's tabulated quadrupole moment Q of −543 mb (Stone, IAEA, INDC(NDS)-0833, 2021).", "The isomer shift is against InSb, from the density at the nucleus by a straight line that is fitted to the measured shifts of 16 sites. In our tests that line put InSb itself at +0.47 mm/s, and not at zero. How well it ranks similar crystals hasn't been tested.", "Spin–orbit coupling is left out, which can move the gradients at and beside Pt and Sb. In our tests it moved some heavy elements' by next to nothing, and Bi's in Bi₂Se₃ by over half."], "values": {"sites": {"Sb": {"isomer_shift_mm_per_s": 1.99, "quadrupole_coupling_mm_per_s": 5.62, "Vzz_1e21_V_per_m2": -12.8, "asymmetry": 0.75, "Vzz_axis": "along a"}}}, "structure": {"origin_choice": 2, "cell": {"a": 5.564, "b": 8.628, "c": 8.707}, "sites": [["La", "4e", 0.25, 0.5036, 0.2327], ["Pt", "4e", 0.25, 0.0005, 0.6091], ["Pt", "4f", 0.0072, 0.25, 0.9663], ["Pt", "4f", 0.5024, 0.25, 0.5085], ["Si", "2a", 0.25, 0.25, 0.7416], ["Sb", "2b", 0.25, 0.75, 0.781]], "relaxed_in": "r²SCAN", "starting_structure": "a calculated one from the Alexandria database"}, "ground_state": {"method": "r²SCAN", "program": "dft", "energy_above_hull_meV_per_atom": 57, "magnetic_order": "none"}, "notes_on_the_results": {"notes": ["By Löwdin's projections, Sb's valence shell holds 1.55 s and 3.54 p electrons, of which the p orbital along the axis of Vzz holds 1.28 electrons, and the two across it 1.13 each on average. These counts move charge from anions to cations, so they compare only between sites with like neighbours, and to about 0.03 electron. In our tests an imbalance of under 0.2 electron followed the gradient poorly. In a few test crystals an s electron was worth about −19 mm/s of shift, and a p electron +1."]}, "run_times": {"this_property": ["r²SCAN single point with electric field gradients, 2 runs (20 atoms): 26 s (192 k-points) and 50 s (480 k-points) on 16 vCPUs (Intel Xeon).", "r²SCAN single point (20 atoms, 192 k-points): 45 s on 16 vCPUs (Intel Xeon).", "Together these used 32 vCPU-minutes."]}}